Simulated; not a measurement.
{"formula": "NbGa2Al", "space_group": "I4/mmm", "property": "optical response and colour of a metal", "method": {"name": "r²SCAN", "program": "dft", "known_error": "In our tests on 21 metals, its reflectance near 633 nm missed the measured one by 4 percentage points in the median, but by 19 to 28 in copper, TiN and AuAl₂, and in an earlier test by 38 in VN."}, "notes": ["The spectrum is that of independent particles, without local fields or spin–orbit coupling. The free electrons' damping isn't calculated, but taken as 0.1 eV. The transitions between bands are smeared by 0.1 eV, and their lifetimes, which would smooth peaks and dips, are left out.", "A reflectance is a flat surface's at normal incidence, and the colour is that of its mirror reflection in daylight. They and ε are means over polarisations. The film is free-standing and has that mean ε, and the sunlight is AM1.5G. The sphere is far smaller than the wavelength, and a value for a range is a mean over photon energy.", "The lowest plasmon is taken as the first energy at which ε₁ rises through zero with an ε₂ under 2, or under 5 if that zero is sharp. The strongest peak of energy loss can lie far higher. Over 8 eV ε₁ often grazes zero, so the plasmon can be many eV wide, and another zero could have counted. Its energy hasn't been tested against measurement."], "values": {"unscreened_plasma_energy_of_free_electrons_eV": 1.9, "least_unscreened_plasma_energy_over_polarisations_eV": 1.38, "polarisation_of_plasmon_and_onset": "along c", "lowest_plasmon_eV": 16.89, "interband_onset_eV": null, "reflectance_percent": {"450 nm": 53, "550 nm": 51, "633 nm": 51, "650 nm": 52}, "permittivity_at_633_nm": {"ε1": 17, "ε2": 21}, "interband_ε2": {"0.5 eV": 8.9, "0.75 eV": 9.2, "1 eV": 11, "1.25 eV": 12, "1.5 eV": 21, "2 eV": 21, "3 eV": 28, "5 eV": 19}, "colour_CIELAB": {"L*": 77, "a*": 1, "b*": -2, "C*": 2}, "sunlight_absorbed_by_an_opaque_piece_percent": 49, "daylight_through_a_10_nm_film_percent": 19, "width_of_hyperbolic_range_eV": 0.06, "absorption_of_a_small_sphere_in_water_um2_per_um3": {"400 to 700 nm": 6.3, "700 to 1350 nm": 1.8}, "mean_interband_ε2_from_800_to_2500_nm": 12}, "structure": {"cell": {"a": 3.804, "c": 8.594}, "sites": [["Nb", "2a", 0, 0, 0], ["Ga", "4d", 0, 0.5, 0.25], ["Al", "2b", 0, 0, 0.5]], "relaxed_in": "r²SCAN", "starting_structure": "a calculated one, made by putting other elements into a structure from the Materials Project or the Crystallography Open Database and relaxing it with the learned potential PET-OMat"}, "ground_state": {"method": "r²SCAN", "program": "dft", "energy_above_hull_meV_per_atom": 51, "magnetic_order": "none"}, "notes_on_the_results": {"notes": ["The free electrons' plasma energy is 1.90 eV (1.4 across c and 2.6 along c). The plasmon is given for light polarised along c, where the crystal conducts best. That polarisation's ε₁ first rises through zero at 0.50 eV, but with an ε₂ of 12 that is too damped to count as a plasmon. The lowest zero that is sharp, or has little loss, is the plasmon at 16.89 eV.", "Up to 8 eV, the mean ε₂ of the transitions between bands has local peaks of 26 at 1.7 eV and 31 at 3.2 eV. For light polarised along c, the ε₂ of the transitions between bands is already over 1 at 0.3 eV, the lowest energy that is looked at, so no onset is given. A clear window, in which it stays under 1 just above the plasmon, is looked for only where the plasmon lies under 5 eV.", "At 633 nm, by axis, ε is 22 + 16i across c and 8.2 + 33i along c. Depending on the polarisation, it reflects 48% across c and 59% along c, a contrast of 11 points.", "The absorption of a small sphere of it in water has no strong, clear peak between 0.5 and 5 eV, but rises to 30 μm² per μm³ by 5 eV. The sphere's plasmon needs ε₁ near −3.5 and a small ε₂.", "From 0.36 eV to 0.42 eV the crystal is hyperbolic: ε₁ is negative for one polarisation and positive for another, and in both larger in size than ε₂. The loss matters least at 0.40 eV, where ε is 17 + 14i across c and −22 + 17i along c. Its lower end is set by the positive ε₁, and just beyond it ε is 14 + 15i across c. Its upper end is set by the negative ε₁, and just beyond it ε is −13 + 15i along c.", "The remaining notes are on the crystal's structure and ground state.", "The crystal lies 51 meV per atom above another structure of this formula, one from Alexandria in space group I-4m2."]}, "run_times": {"this_property": ["r²SCAN single point with independent-particle optics (4 atoms, 972 k-points, 486-point k-mesh for the optics, 47 bands, k·p interpolation between the k-points): 43 s on 4 vCPUs (Intel Xeon)."]}}